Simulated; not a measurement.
{"formula": "La4Ag3Zn2", "space_group": "P-3m1", "property": "electric field gradients and quadrupole couplings", "method": {"name": "r²SCAN", "program": "dft", "known_error": "In our tests on 74 crystals, 83 quadrupole couplings of various elements lay typically 10% from the measured ones, and within 25% four times in five, though small ones can be far off."}, "notes": ["The gradients are for atoms at rest. Vzz is the tensor's principal value of largest size. A coupling is the size of eQVzz/h, for the isotope's tabulated quadrupole moment Q (Stone, IAEA, INDC(NDS)-0833, 2021). A site's number counts its element's sites in the structure's order."], "caution": "Some of these results are doubtful; see the notes after them.", "values": {"sites": {"La1": {"Vzz_1e21_V_per_m2": 12.5, "asymmetry": 0.0, "Vzz_axis": "along c (along its bonds to Ag and La)", "isotope": "139La", "quadrupole_coupling_size_MHz": 62.2, "highest_NQR_line_MHz": 13.3}, "La2": {"Vzz_1e21_V_per_m2": 8.71, "asymmetry": 0.0, "Vzz_axis": "along c (towards a neighbouring Zn)", "isotope": "139La", "quadrupole_coupling_size_MHz": 43.4, "highest_NQR_line_MHz": 9.29}, "Ag1": {"Vzz_1e21_V_per_m2": -7.04, "asymmetry": 0.0}, "Ag2": {"Vzz_1e21_V_per_m2": 2.83, "asymmetry": 0.0}, "Zn": {"Vzz_1e21_V_per_m2": -0.29, "asymmetry": 0.0, "isotope": "67Zn", "quadrupole_coupling_size_MHz": 0.847, "highest_NQR_line_MHz": 0.254}}}, "structure": {"cell": {"a": 5.22, "c": 9.75}, "sites": [["La", "2c", 0, 0, 0.3427], ["La", "2d", "1/3", "2/3", 0.1131], ["Ag", "1a", 0, 0, 0], ["Ag", "2d", "1/3", "2/3", 0.4999], ["Zn", "2d", "1/3", "2/3", 0.7814]], "relaxed_in": "r²SCAN", "starting_structure": "a calculated one from the Alexandria database"}, "ground_state": {"method": "r²SCAN", "program": "dft", "energy_above_hull_meV_per_atom": 80, "magnetic_order": "none"}, "notes_on_the_results": {"notes": ["At Ag1, Ag2 and Zn, a coarser mesh of k-points may change the gradient by up to a quarter, or by 0.04 × 10²¹ V/m² where it is small."]}, "run_times": {"this_property": ["r²SCAN single point with electric field gradients, 2 runs (9 atoms): 13 s (1,029 k-points) and 21 s (2,187 k-points) on 16 vCPUs (AMD EPYC)."]}}